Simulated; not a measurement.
{"formula": "K4CdNp3O12", "space_group": "Im-3m", "property": "refractive index and optical absorption", "method": {"name": "r²SCAN by independent particles, moved to HSE06's gap, without excitons, local fields, phonons or spin–orbit coupling", "program": "dft", "known_error": "We have no test on magnets, and in our tests on 54 other crystals with direct gaps over 1.2 eV, it missed the refractive index measured below the gap by 3% on average."}, "notes": ["Spin–orbit coupling, which is left out, splits a partly filled f shell, and may change the gap and this spectrum markedly.", "The onsets share the error of HSE06's gap. We have no test on such magnets, and in our tests on four magnetic dioxides of actinides HSE06 missed the measured gap by 0.3 eV on average.", "The remaining notes are on the crystal's structure and ground state.", "A partly filled 5f shell has several states in r²SCAN, and a calculation can end in one that is up to 0.1 eV per atom above the lowest, with another gap and another ranking of the magnetic orders.", "The ground state's moments on neptunium are the spins alone, without the orbital moments that spin–orbit coupling brings. The real moments on neptunium, and their order, may be quite different, or they may vanish.", "r²SCAN puts the filled 5f levels of neptunium too high and the empty ones too low, so the real gap may be much wider than r²SCAN's, as it was by 1.5 to 2 eV in our tests of three dioxides.", "With spin–orbit coupling a gap in r²SCAN is usually too narrow, so it needn't be nearer the real one than the gap without.", "r²SCAN can choose the wrong magnetic order, or give one to a crystal that really has none."], "caution": "Some of these results are doubtful; see the notes after them.", "values": {"refractive_index_at_long_wavelengths": 2.04, "electronic_permittivity": 4.15, "refractive_index_at_589_nm": 2.1, "abbe_number": 23, "onset_of_direct_absorption_at_1_per_μm_eV": 4.26, "onset_above_band_gap_eV": 0.83, "onset_of_direct_absorption_at_10_per_μm_eV": 4.48, "direct_absorption_at_589_nm_per_μm": 0, "efficiency_of_an_ideal_solar_cell_0.5_μm_thick_by_direct_absorption_percent": 0.0}, "structure": {"cell": {"a": 8.5}, "sites": [["K", "8c", 0.25, 0.25, 0.25], ["Cd", "2a", 0, 0, 0], ["Np", "6b", 0, 0.5, 0.5], ["O", "12d", 0.25, 0, 0.5], ["O", "12e", 0.2723, 0, 0]], "relaxed_in": "r²SCAN", "starting_structure": "a calculated one from the Alexandria database"}, "ground_state": {"method": "r²SCAN", "program": "dft", "energy_above_hull_meV_per_atom": 0, "magnetic_order": "antiferromagnetic"}, "notes_on_the_results": {"notes": ["Every transition is moved up by 1.91 eV, which makes the least direct gap 3.63 eV, as in HSE06. The band gap in HSE06 is 3.43 eV, and without phonons nothing is absorbed between the two. The calculated cell, of 40 atoms, is nearly 8 copies of a smaller one, whose bands it folds together, so the least direct gap here may be an indirect gap of that smaller cell.", "The transition across r²SCAN's least direct gap is forbidden or nearly so: its Kane energy 2|p|²/m is under 0.01 eV. The first transition at that point whose mean Kane energy is 1 eV or more lies 0.88 eV higher.", "Direct absorption that is under 1 per μm, but can still matter in a thick piece, begins at the least direct gap of 3.63 eV.", "Up to 11 eV, the mean ε₂, smoothed by 0.1 eV, has peaks of 3.8 at 4.7 eV, 3.4 at 5.9 eV, 4.8 at 7.7 eV and 4.8 at 8.5 eV.", "The shift exceeds the gap that it corrects, so the strength of the absorption near the edge is uncertain. Where that absorption is strong, the index is uncertain too, even at long wavelengths. In a magnet one shift for all transitions is crude, and those within an ion's own shell, which colour many such crystals, are missing. With Np, spin–orbit coupling could lower the edge by anything from almost nothing to about 1.2 eV, and no value from this spectrum is corrected for that. If p, d or f levels of Np form a band edge, spin–orbit coupling mixes them, which can brighten a weak or forbidden transition, though not one that parity forbids. r²SCAN misplaces the f levels of Np, so the transitions from or to them are unreliable.", "The remaining notes are on the crystal's structure and ground state.", "The ground state's band edges weren't searched for again with spin–orbit coupling, so its gap with that may be too wide."]}, "run_times": {"this_property": ["HSE06 single point with band energies, 2 runs (40 atoms, 3×3×3 k-mesh, bands at 3 k-points, spin-polarised): 4.2 to 10 min each on 32 vCPUs (Intel Xeon).", "PBEsol+U single point, 2 runs (40 atoms, 4 k-points, spin-polarised): 19 to 30 s each on 4 vCPUs (Intel Xeon).", "PBEsol+U search for the lowest filling of the orbitals (40 atoms, 4 k-points, spin-polarised, light settings): 59 s on 4 vCPUs (Intel Xeon).", "r²SCAN single point with independent-particle optics, 2 runs (40 atoms, 54 k-points, spin-polarised): 20 s (1 k-point for the optics, 130 empty bands) and 12 min (199 empty bands, k·p interpolation between the k-points) on 16 vCPUs (AMD EPYC).", "Together these used 11 vCPU-hours."]}}